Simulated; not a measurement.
{"material": "amorphous BaO on InGaAs₂", "family": "amorphous insulators on silicon, germanium and other cubic channels", "design": {"channel": "InGaAs2", "host": "Ba", "guest": null, "share": 0.3, "nitrogen": 0}, "what": "one periodic stack of amorphous BaO and InGaAs₂(001), with two interfaces", "formula": "Ba61Ga24In24As40O73", "method": "A stack is periodic, with two abrupt interfaces on InGaAs₂(001), and has no native oxide, interlayer, hydrogen or fixed charge. Both of the channel's faces end in Ga and In. The insulator has just enough extra anions to take the electrons of the faces' cut bonds. The channel is an unstrained, ordered cell of eight atoms, and not a random alloy. The insulator was melted and quenched between the faces by the learned potential PET-MAD, with every mass set to 25 u, under restraints that keep the channel whole, its back bonds free of anions, the anions apart and the film unpolarised. Then r²SCAN relaxed it for up to about eight steps at one k-point, with the channel's inner planes held, and lined up the two sides by the potentials at their atoms. The insulator's edges are medians over 6 cells of the glass alone, which PET-MAD quenched and r²SCAN relaxed. They are from PBE0 with 1/ε∞ of exact exchange, in one snapshot of PET-MAD's zero-point and 300 K vibrations. The channel's edges are HSE06's at r²SCAN's lattice, with the valence edge raised as spin–orbit coupling raises r²SCAN's. The code is our DFT code, but for the channel's lattice and spin–orbit shift and the glass's ε∞, which are VASP's.", "check_against_measurements": {"summary": "This method failed its check, against internal photoemission from one group on 12 channels and photoemission from seven groups on silicon. Between channels, a change in the insulator's conduction edge over the channel's valence edge was 0.68 eV off (root mean square), where 0.5 was allowed and predicting no change gives 0.70. A change of insulator was 0.69 eV off for electrons, against 0.64, and 0.87 for holes, against 0.92. Without silica, both were about twice as far off as predicting no change. Against internal photoemission, the conduction edges of insulators other than silica lay 0.5 eV too low on silicon, on average, and 0.5 eV too high on germanium. Barriers for holes were 0.7 eV too high on average, and Al₂O₃'s and HfO₂'s on silicon 0.9 to 2.3 eV too high. Nine of the alloy channels weren't compared, SiGe among them. The channel's gap, which the barrier for electrons subtracts, is unchecked, as are the density, the permittivity and the bonds.", "properties": {}}, "caveats": ["The potential feels no long-range field, and it sets where the ions near the interface end up, and so the interface's dipole. Melting eight pairs again in r²SCAN moved their mean barriers by up to 0.7 eV, and the standard errors leave that out.", "A stack has a gap if r²SCAN gives it over 0.3 eV at its one k-point. The others are averaged in, and the mean is unsound if they are the majority.", "By our own rule, a cell is partly crystallised if its cations' strongest Bragg peak is over half a perfect crystal's. Glassy ones have 0.15 to 0.4 of it, and some lie between.", "The hybrid's gaps of these glasses can miss those of real films by about 2 eV either way. Silica's is 9.9 eV against a measured 8.9 (Afanas'ev and Stesmans, 2000)."], "this_stack": {"electron_barrier_ev": 1.812, "hole_barrier_ev": 1.364, "r2scan_gap_at_one_k_point_ev": 1.495}, "mean_of_all_stacks": {"electron_barrier_ev": 1.873, "hole_barrier_ev": 1.303, "percent_with_a_gap": 100.0}, "partly_crystallised": false, "strongest_bragg_peak_of_the_cations": 0.34, "mean_atom_of_the_channel_faces": {"bonds_to_insulator_anions": 1.938, "bonds_to_insulator_cations": 0.0, "bonds_along_the_face": 0.0, "share_with_under_four_bonds": 0.062}, "largest_force_left_ev_angstrom": 0.103, "quench_ps": 13.8, "structure_from_learned_potential": {"lattice_angstrom": [[11.782, 0.0, 0.0], [0.0, 11.782, 0.0], [0.0, 0.0, 40.723]], "sites_fractional": [["Ga", 0.0144, 0.0157, 0.3607], ["In", 0.2286, 0.2254, 0.3641], ["Ga", 0.9772, 0.4852, 0.361], ["In", 0.2804, 0.7919, 0.3667], ["Ga", 0.4806, 0.9962, 0.362], ["In", 0.7683, 0.2634, 0.3642], ["Ga", 0.5258, 0.5287, 0.3618], ["In", 0.7479, 0.732, 0.3641], ["As", 0.1168, 0.3745, 0.3267], ["As", 0.3788, 0.1272, 0.3255], ["As", 0.1174, 0.8716, 0.3281], ["As", 0.388, 0.6386, 0.3275], ["As", 0.6126, 0.3709, 0.3282], ["As", 0.8855, 0.1285, 0.3255], ["As", 0.6179, 0.8751, 0.3292], ["As", 0.8858, 0.6266, 0.3248], ["Ga", 0.0001, 0.2518, 0.289], ["In", 0.247, 0.9984, 0.2894], ["Ga", 0.0024, 0.7499, 0.2894], ["In", 0.2534, 0.5034, 0.2903], ["Ga", 0.4997, 0.2498, 0.2898], ["In", 0.7494, 0.9994, 0.2903], ["Ga", 0.504, 0.7545, 0.2895], ["In", 0.7467, 0.4976, 0.29], ["As", 0.1151, 0.125, 0.2531], ["As", 0.385, 0.375, 0.2531], ["As", 0.1151, 0.625, 0.2531], ["As", 0.385, 0.875, 0.2531], ["As", 0.6151, 0.125, 0.2531], ["As", 0.885, 0.375, 0.2531], ["As", 0.6151, 0.625, 0.2531], ["As", 0.885, 0.875, 0.2531], ["Ga", 0.0, 0.0, 0.217], ["In", 0.25, 0.25, 0.217], ["Ga", 0.0, 0.5, 0.217], ["In", 0.25, 0.75, 0.217], ["Ga", 0.5, 0.0, 0.217], ["In", 0.75, 0.25, 0.217], ["Ga", 0.5, 0.5, 0.217], ["In", 0.75, 0.75, 0.217], ["As", 0.1151, 0.375, 0.1808], ["As", 0.385, 0.125, 0.1808], ["As", 0.1151, 0.875, 0.1808], ["As", 0.385, 0.625, 0.1808], ["As", 0.6151, 0.375, 0.1808], ["As", 0.885, 0.125, 0.1808], ["As", 0.6151, 0.875, 0.1808], ["As", 0.885, 0.625, 0.1808], ["Ga", 0.0, 0.25, 0.1447], ["In", 0.25, 0.0, 0.1447], ["Ga", 0.0, 0.75, 0.1447], ["In", 0.25, 0.5, 0.1447], ["Ga", 0.5, 0.25, 0.1447], ["In", 0.75, 0.0, 0.1447], ["Ga", 0.5, 0.75, 0.1447], ["In", 0.75, 0.5, 0.1447], ["As", 0.1151, 0.125, 0.1085], ["As", 0.385, 0.375, 0.1085], ["As", 0.1151, 0.625, 0.1085], ["As", 0.385, 0.875, 0.1085], ["As", 0.6151, 0.125, 0.1085], ["As", 0.885, 0.375, 0.1085], ["As", 0.6151, 0.625, 0.1085], ["As", 0.885, 0.875, 0.1085], ["Ga", 0.9984, 0.0045, 0.0715], ["In", 0.2429, 0.256, 0.0719], ["Ga", 0.9993, 0.5054, 0.0735], ["In", 0.2593, 0.7411, 0.0712], ["Ga", 0.5027, 0.9975, 0.0719], ["In", 0.7513, 0.2463, 0.0707], ["Ga", 0.4995, 0.4981, 0.0714], ["In", 0.7446, 0.7563, 0.0723], ["As", 0.1137, 0.3922, 0.035], ["As", 0.386, 0.1283, 0.037], ["As", 0.1164, 0.8688, 0.0369], ["As", 0.3956, 0.6207, 0.0317], ["As", 0.6079, 0.3665, 0.0341], ["As", 0.8923, 0.1338, 0.0315], ["As", 0.6184, 0.8786, 0.0311], ["As", 0.8866, 0.6324, 0.0387], ["Ga", 0.979, 0.3032, 0.997], ["In", 0.2544, 0.9962, 0.0053], ["Ga", 0.9907, 0.7579, 0.0002], ["In", 0.2647, 0.4834, 0.9952], ["Ga", 0.4767, 0.2556, 0.9962], ["In", 0.7772, 0.9847, 0.9966], ["Ga", 0.5396, 0.7232, 0.9949], ["In", 0.753, 0.5012, 0.0063], ["O", 0.4826, 0.5258, 0.8817], ["O", 0.4134, 0.7302, 0.5846], ["O", 0.32, 0.9142, 0.4986], ["O", 0.7657, 0.3032, 0.7043], ["O", 0.7526, 0.0316, 0.9477], ["O", 0.0187, 0.7795, 0.4776], ["Ba", 0.5365, 0.4702, 0.4977], ["O", 0.8609, 0.391, 0.9793], ["O", 0.8776, 0.5863, 0.8996], ["O", 0.9, 0.8688, 0.9816], ["Ba", 0.4518, 0.0252, 0.8356], ["O", 0.1361, 0.7518, 0.5626], ["Ba", 0.532, 0.4887, 0.6146], ["O", 0.4521, 0.504, 0.4007], ["Ba", 0.5761, 0.6987, 0.8514], ["Ba", 0.238, 0.5125, 0.3912], ["Ba", 0.5336, 0.729, 0.4235], ["O", 0.3191, 0.3878, 0.8158], ["Ba", 0.0327, 0.8842, 0.6022], ["O", 0.2387, 0.7199, 0.4113], ["O", 0.1018, 0.8775, 0.7388], ["O", 0.5224, 0.1804, 0.9597], ["Ba", 0.2666, 0.7123, 0.4741], ["O", 0.8883, 0.3776, 0.3804], ["O", 0.2145, 0.0494, 0.8041], ["Ba", 0.5308, 0.8348, 0.5173], ["O", 0.1115, 0.1196, 0.8969], ["Ba", 0.2221, 0.7579, 0.9397], ["O", 0.4726, 0.7637, 0.9561], ["O", 0.0204, 0.5578, 0.3987], ["Ba", 0.2775, 0.5663, 0.8586], ["O", 0.061, 0.652, 0.7887], ["Ba", 0.7944, 0.0457, 0.5701], ["Ba", 0.8016, 0.5021, 0.4267], ["O", 0.491, 0.0057, 0.5835], ["O", 0.1605, 0.7479, 0.881], ["O", 0.2684, 0.3016, 0.4086], ["Ba", 0.5035, 0.2155, 0.5636], ["O", 0.4622, 0.2544, 0.4694], ["O", 0.0738, 0.432, 0.8605], ["Ba", 0.4066, 0.0292, 0.4496], ["Ba", 0.477, 0.5297, 0.9404], ["Ba", 0.2671, 0.3891, 0.6817], ["O", 0.8783, 0.2441, 0.5948], ["Ba", 0.4841, 0.7265, 0.7077], ["Ba", 0.5175, 0.3238, 0.8534], ["O", 0.2205, 0.9549, 0.6263], ["O", 0.4839, 0.667, 0.4797], ["Ba", 0.9594, 0.2105, 0.5201], ["Ba", 0.539, 0.9707, 0.9339], ["Ba", 0.9859, 0.1749, 0.4274], ["Ba", 0.6984, 0.2559, 0.7657], ["O", 0.7373, 0.2304, 0.4132], ["Ba", 0.1683, 0.0034, 0.6892], ["O", 0.5925, 0.9304, 0.4614], ["Ba", 0.7562, 0.0642, 0.8574], ["Ba", 0.0693, 0.2858, 0.6028], ["O", 0.8658, 0.3864, 0.785], ["O", 0.8701, 0.0788, 0.4778], ["O", 0.6539, 0.621, 0.9787], ["O", 0.0072, 0.7597, 0.6613], ["Ba", 0.7238, 0.2474, 0.9429], ["Ba", 0.9606, 0.7115, 0.8457], ["Ba", 0.787, 0.4035, 0.5651], ["Ba", 0.1009, 0.6814, 0.7205], ["Ba", 0.0085, 0.7704, 0.4151], ["Ba", 0.0104, 0.0579, 0.945], ["O", 0.7426, 0.4258, 0.4815], ["O", 0.9784, 0.087, 0.6996], ["Ba", 0.7437, 0.2375, 0.6438], ["O", 0.7548, 0.6168, 0.8267], ["O", 0.2092, 0.5321, 0.5043], ["O", 0.1892, 0.3862, 0.7385], ["O", 0.0218, 0.0442, 0.5536], ["O", 0.4016, 0.8935, 0.3879], ["Ba", 0.7987, 0.5861, 0.7702], ["O", 0.7289, 0.8604, 0.5409], ["O", 0.3032, 0.6929, 0.7368], ["O", 0.0627, 0.396, 0.6569], ["O", 0.3745, 0.3559, 0.9782], ["O", 0.7235, 0.2661, 0.8836], ["Ba", 0.5986, 0.4347, 0.6986], ["Ba", 0.313, 0.7477, 0.6388], ["Ba", 0.0229, 0.6249, 0.5264], ["O", 0.3, 0.1743, 0.6933], ["O", 0.3971, 0.6877, 0.8169], ["O", 0.2539, 0.5416, 0.9472], ["Ba", 0.8408, 0.4307, 0.8556], ["Ba", 0.0394, 0.4813, 0.9268], ["Ba", 0.3034, 0.916, 0.5666], ["O", 0.4738, 0.8659, 0.6583], ["Ba", 0.6861, 0.2113, 0.4789], ["O", 0.6528, 0.5931, 0.3799], ["O", 0.9577, 0.933, 0.8316], ["Ba", 0.411, 0.5267, 0.7718], ["O", 0.6974, 0.2207, 0.5409], ["O", 0.3793, 0.177, 0.8751], ["O", 0.4646, 0.4379, 0.5559], ["Ba", 0.9422, 0.5545, 0.6333], ["O", 0.7415, 0.4708, 0.6243], ["O", 0.6169, 0.595, 0.7379], ["Ba", 0.4249, 0.0761, 0.6462], ["Ba", 0.2564, 0.3318, 0.4729], ["Ba", 0.1048, 0.9675, 0.5005], ["O", 0.4207, 0.5617, 0.666], ["Ba", 0.9775, 0.2938, 0.7092], ["O", 0.1143, 0.1849, 0.4795], ["Ba", 0.1881, 0.2443, 0.8475], ["O", 0.7901, 0.9637, 0.6288], ["O", 0.5364, 0.0833, 0.3945], ["Ba", 0.285, 0.1979, 0.9324], ["Ba", 0.8133, 0.719, 0.9389], ["O", 0.9369, 0.9748, 0.3974], ["O", 0.0023, 0.4678, 0.5745], ["Ba", 0.499, 0.2899, 0.4081], ["O", 0.7729, 0.7635, 0.414], ["Ba", 0.2381, 0.7958, 0.7872], ["Ba", 0.3297, 0.2286, 0.7562], ["Ba", 0.8108, 0.8729, 0.4855], ["Ba", 0.8686, 0.9142, 0.6815], ["O", 0.2386, 0.9932, 0.9563], ["Ba", 0.2879, 0.5647, 0.5611], ["O", 0.0285, 0.6827, 0.9629], ["O", 0.122, 0.1038, 0.3813], ["Ba", 0.6046, 0.8459, 0.6064], ["O", 0.5096, 0.3371, 0.7478], ["O", 0.5373, 0.2676, 0.6255], ["O", 0.0556, 0.2567, 0.961], ["O", 0.5907, 0.9298, 0.8749], ["Ba", 0.022, 0.0144, 0.7761], ["Ba", 0.7231, 0.9983, 0.412], ["Ba", 0.0855, 0.4459, 0.792], ["Ba", 0.1443, 0.9552, 0.8611], ["O", 0.6117, 0.1406, 0.8172]]}, "structure_after_r2scan": {"lattice_angstrom": [[11.782, 0.0, 0.0], [0.0, 11.782, 0.0], [0.0, 0.0, 40.723]], "sites_fractional": [["Ga", 0.0141, 0.0123, 0.3599], ["In", 0.2259, 0.2233, 0.3651], ["Ga", 0.9767, 0.4859, 0.3603], ["In", 0.2771, 0.7884, 0.3668], ["Ga", 0.4794, 0.9951, 0.3625], ["In", 0.7673, 0.261, 0.3631], ["Ga", 0.5224, 0.5264, 0.361], ["In", 0.7459, 0.7313, 0.3644], ["As", 0.1165, 0.373, 0.3266], ["As", 0.3784, 0.1278, 0.326], ["As", 0.1179, 0.8694, 0.3272], ["As", 0.3867, 0.6384, 0.3269], ["As", 0.6108, 0.3688, 0.3275], ["As", 0.887, 0.1284, 0.3247], ["As", 0.6169, 0.8747, 0.329], ["As", 0.8849, 0.6285, 0.3244], ["Ga", 0.0007, 0.252, 0.289], ["In", 0.2479, 0.9987, 0.2898], ["Ga", 0.002, 0.7498, 0.2892], ["In", 0.253, 0.5028, 0.2907], ["Ga", 0.4984, 0.2485, 0.2897], ["In", 0.7493, 0.999, 0.2907], ["Ga", 0.5039, 0.7544, 0.2897], ["In", 0.7463, 0.4972, 0.2905], ["As", 0.1151, 0.125, 0.2531], ["As", 0.385, 0.375, 0.2531], ["As", 0.1151, 0.625, 0.2531], ["As", 0.385, 0.875, 0.2531], ["As", 0.6151, 0.125, 0.2531], ["As", 0.885, 0.375, 0.2531], ["As", 0.6151, 0.625, 0.2531], ["As", 0.885, 0.875, 0.2531], ["Ga", 0.0, 0.0, 0.217], ["In", 0.25, 0.25, 0.217], ["Ga", 0.0, 0.5, 0.217], ["In", 0.25, 0.75, 0.217], ["Ga", 0.5, 0.0, 0.217], ["In", 0.75, 0.25, 0.217], ["Ga", 0.5, 0.5, 0.217], ["In", 0.75, 0.75, 0.217], ["As", 0.1151, 0.375, 0.1808], ["As", 0.385, 0.125, 0.1808], ["As", 0.1151, 0.875, 0.1808], ["As", 0.385, 0.625, 0.1808], ["As", 0.6151, 0.375, 0.1808], ["As", 0.885, 0.125, 0.1808], ["As", 0.6151, 0.875, 0.1808], ["As", 0.885, 0.625, 0.1808], ["Ga", 0.0, 0.25, 0.1447], ["In", 0.25, 0.0, 0.1447], ["Ga", 0.0, 0.75, 0.1447], ["In", 0.25, 0.5, 0.1447], ["Ga", 0.5, 0.25, 0.1447], ["In", 0.75, 0.0, 0.1447], ["Ga", 0.5, 0.75, 0.1447], ["In", 0.75, 0.5, 0.1447], ["As", 0.1151, 0.125, 0.1085], ["As", 0.385, 0.375, 0.1085], ["As", 0.1151, 0.625, 0.1085], ["As", 0.385, 0.875, 0.1085], ["As", 0.6151, 0.125, 0.1085], ["As", 0.885, 0.375, 0.1085], ["As", 0.6151, 0.625, 0.1085], ["As", 0.885, 0.875, 0.1085], ["Ga", 0.9977, 0.0042, 0.0715], ["In", 0.2436, 0.2548, 0.0717], ["Ga", 0.9997, 0.5038, 0.0736], ["In", 0.2582, 0.7416, 0.0713], ["Ga", 0.5025, 0.9969, 0.0722], ["In", 0.7504, 0.2468, 0.0708], ["Ga", 0.4989, 0.4977, 0.0713], ["In", 0.7451, 0.7554, 0.0721], ["As", 0.1099, 0.3876, 0.0352], ["As", 0.3855, 0.1252, 0.0374], ["As", 0.1116, 0.8659, 0.0372], ["As", 0.3903, 0.6167, 0.0321], ["As", 0.6057, 0.3654, 0.0347], ["As", 0.8899, 0.1322, 0.0323], ["As", 0.613, 0.875, 0.032], ["As", 0.8859, 0.6284, 0.039], ["Ga", 0.9751, 0.2988, 0.9968], ["In", 0.2549, 0.9894, 0.0061], ["Ga", 0.9851, 0.7547, 0.9999], ["In", 0.2571, 0.4794, 0.995], ["Ga", 0.4736, 0.2538, 0.9967], ["In", 0.7705, 0.9827, 0.998], ["Ga", 0.5347, 0.7173, 0.9958], ["In", 0.7517, 0.4987, 0.0063], ["O", 0.4793, 0.501, 0.8843], ["O", 0.4042, 0.7296, 0.5791], ["O", 0.299, 0.9107, 0.4993], ["O", 0.7282, 0.2596, 0.7094], ["O", 0.748, 0.0241, 0.9488], ["O", 0.016, 0.7706, 0.4815], ["Ba", 0.5362, 0.4618, 0.4986], ["O", 0.8585, 0.3885, 0.9793], ["O", 0.8573, 0.5914, 0.8988], ["O", 0.8901, 0.8643, 0.9835], ["Ba", 0.4371, 0.9943, 0.8399], ["O", 0.119, 0.7094, 0.5797], ["Ba", 0.5297, 0.4735, 0.6195], ["O", 0.451, 0.4978, 0.3998], ["Ba", 0.5783, 0.6793, 0.8567], ["Ba", 0.2363, 0.5096, 0.3928], ["Ba", 0.528, 0.7251, 0.4248], ["O", 0.2968, 0.3824, 0.8189], ["Ba", 0.0166, 0.8714, 0.6082], ["O", 0.2345, 0.7193, 0.4114], ["O", 0.1425, 0.8644, 0.7396], ["O", 0.5234, 0.1831, 0.9601], ["Ba", 0.2532, 0.7088, 0.4753], ["O", 0.8846, 0.379, 0.3783], ["O", 0.208, 0.0382, 0.808], ["Ba", 0.5156, 0.8262, 0.5193], ["O", 0.1026, 0.1032, 0.8988], ["Ba", 0.2202, 0.7522, 0.9392], ["O", 0.4674, 0.7581, 0.9575], ["O", 0.02, 0.5572, 0.398], ["Ba", 0.2736, 0.5487, 0.8631], ["O", 0.0232, 0.6456, 0.7831], ["Ba", 0.7948, 0.0326, 0.5707], ["Ba", 0.7933, 0.4986, 0.4247], ["O", 0.4678, 0.9972, 0.5845], ["O", 0.152, 0.7331, 0.8808], ["O", 0.2698, 0.2979, 0.409], ["Ba", 0.5109, 0.2023, 0.5659], ["O", 0.4594, 0.2431, 0.4704], ["O", 0.0588, 0.4241, 0.8623], ["Ba", 0.4036, 0.0216, 0.4505], ["Ba", 0.4749, 0.5162, 0.9426], ["Ba", 0.2362, 0.3747, 0.6887], ["O", 0.8518, 0.2246, 0.6056], ["Ba", 0.4543, 0.6865, 0.7058], ["Ba", 0.5136, 0.296, 0.8561], ["O", 0.2041, 0.9501, 0.6284], ["O", 0.4732, 0.6579, 0.4807], ["Ba", 0.9532, 0.2335, 0.5244], ["Ba", 0.5295, 0.9658, 0.9361], ["Ba", 0.9732, 0.1741, 0.4273], ["Ba", 0.6854, 0.2207, 0.7714], ["O", 0.7398, 0.2253, 0.4118], ["Ba", 0.1498, 0.9989, 0.6908], ["O", 0.5837, 0.9143, 0.4615], ["Ba", 0.7486, 0.039, 0.8595], ["Ba", 0.0462, 0.2609, 0.6092], ["O", 0.8567, 0.3618, 0.7859], ["O", 0.8591, 0.056, 0.4706], ["O", 0.6508, 0.6185, 0.9798], ["O", 0.992, 0.7552, 0.6652], ["Ba", 0.7242, 0.2404, 0.9425], ["Ba", 0.9391, 0.6978, 0.8434], ["Ba", 0.7685, 0.3865, 0.5738], ["Ba", 0.0942, 0.6726, 0.7227], ["Ba", 0.0035, 0.7667, 0.4172], ["Ba", 0.0043, 0.0457, 0.9472], ["O", 0.7314, 0.416, 0.4773], ["O", 0.9519, 0.0506, 0.7125], ["Ba", 0.7264, 0.1679, 0.6512], ["O", 0.7414, 0.5935, 0.8242], ["O", 0.2065, 0.5251, 0.5067], ["O", 0.1434, 0.3261, 0.7436], ["O", 0.0127, 0.0499, 0.5542], ["O", 0.399, 0.8902, 0.3869], ["Ba", 0.7851, 0.5559, 0.7676], ["O", 0.7147, 0.8533, 0.5419], ["O", 0.2928, 0.6292, 0.7461], ["O", 0.0405, 0.38, 0.6619], ["O", 0.3671, 0.3507, 0.9798], ["O", 0.7177, 0.2496, 0.8828], ["Ba", 0.5606, 0.3801, 0.7032], ["Ba", 0.2879, 0.7302, 0.6343], ["Ba", 0.0223, 0.6041, 0.5325], ["O", 0.294, 0.1632, 0.6943], ["O", 0.3978, 0.6805, 0.8234], ["O", 0.2489, 0.5349, 0.9469], ["Ba", 0.8331, 0.4141, 0.8543], ["Ba", 0.0253, 0.4883, 0.9253], ["Ba", 0.2836, 0.9128, 0.5668], ["O", 0.4552, 0.842, 0.6575], ["Ba", 0.6858, 0.1992, 0.4789], ["O", 0.6479, 0.594, 0.3784], ["O", 0.9366, 0.9187, 0.8337], ["Ba", 0.4313, 0.5084, 0.7813], ["O", 0.7083, 0.203, 0.5399], ["O", 0.3697, 0.1574, 0.8776], ["O", 0.478, 0.4241, 0.5588], ["Ba", 0.9403, 0.5558, 0.6343], ["O", 0.7382, 0.5258, 0.6205], ["O", 0.5968, 0.5616, 0.7343], ["Ba", 0.4062, 0.053, 0.6467], ["Ba", 0.2533, 0.327, 0.4738], ["Ba", 0.0823, 0.9787, 0.4983], ["O", 0.38, 0.5449, 0.6626], ["Ba", 0.9454, 0.2713, 0.7157], ["O", 0.0945, 0.1981, 0.4801], ["Ba", 0.1777, 0.2305, 0.8489], ["O", 0.7783, 0.9515, 0.6329], ["O", 0.535, 0.0791, 0.3957], ["Ba", 0.2726, 0.1918, 0.9336], ["Ba", 0.7972, 0.7269, 0.9385], ["O", 0.9332, 0.9633, 0.3947], ["O", 0.9838, 0.4177, 0.5683], ["Ba", 0.5005, 0.2861, 0.4096], ["O", 0.7711, 0.7562, 0.4145], ["Ba", 0.2361, 0.7657, 0.7908], ["Ba", 0.3086, 0.1983, 0.7603], ["Ba", 0.7982, 0.8536, 0.4862], ["Ba", 0.8414, 0.8847, 0.6861], ["O", 0.241, 0.9851, 0.9573], ["Ba", 0.3026, 0.5507, 0.5614], ["O", 0.0238, 0.6858, 0.962], ["O", 0.1176, 0.1021, 0.3814], ["Ba", 0.589, 0.828, 0.6067], ["O", 0.4961, 0.3073, 0.757], ["O", 0.547, 0.2527, 0.6265], ["O", 0.0513, 0.2474, 0.9617], ["O", 0.5875, 0.9042, 0.8798], ["Ba", 0.0215, 0.9875, 0.7755], ["Ba", 0.7251, 0.9926, 0.4136], ["Ba", 0.0821, 0.4385, 0.7931], ["Ba", 0.126, 0.9403, 0.8618], ["O", 0.5948, 0.1084, 0.8212]]}, "definitions": "The barrier for holes is the channel's valence edge less the insulator's, and that for electrons is the insulator's conduction edge less the channel's. By our own rule, the glass's valence edge passes over one filled level for every 20 anions, which in oxides usually puts it 0.2 to 0.7 eV under the highest, and with nitrogen can put it further. Its conduction edge passes over up to as many empty levels that are spread over fewer than ten atoms.", "run_times": ["r²SCAN and HSE06 on the channel's crystal in our DFT code (8 atoms): 279 s on 16 vCPUs (AMD EPYC).", "melt, quench and vibrations of the glass with PET-MAD, 6 runs (88 atoms): 935 to 1,506 s each on 4 vCPUs (AMD EPYC).", "r²SCAN relaxation of the glass in our DFT code, 6 runs (88 atoms): 201 to 2,735 s each on 16 vCPUs (AMD EPYC, Intel Xeon).", "levels of the glass in our DFT code, once with HSE06 and twice with dielectric-dependent PBE0, 6 runs (88 atoms): 299 to 526 s each on 16 vCPUs (AMD EPYC, Intel Xeon).", "melt and quench of the insulator on the channel with PET-MAD, 10 runs (222 atoms): 567 to 1,236 s each on 16 vCPUs (AMD EPYC, Intel Xeon).", "r²SCAN relaxation of the stack in our DFT code, 10 runs (222 atoms): 486 to 791 s each on 16 vCPUs (AMD EPYC, Intel Xeon)."]}